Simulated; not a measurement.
{"formula": "AcCu2GaS4", "space_group": "I222", "property": "relaxed structure and formation energy", "method": {"name": "r²SCAN", "program": "dft", "known_error": "On compounds other than oxides and halides in our tests, it missed measured formation enthalpies by 0.06 eV per atom and volumes by 1.6% on average."}, "notes": ["A learned potential took the relaxation's first steps, and DFT finished it. No distortion of lower symmetry was looked for, except any that an order of spins or orbitals brings, so the crystal may be unstable against one.", "The values with spin–orbit coupling rest on a further run, with no atom moved. All the others leave it out.", "The hull is built from a list of measured and predicted phases of these elements, in the same method. Most of those were relaxed by a learned potential and then loosely by DFT, which in a few left the potential's cell as it was.", "In our tests the cohesive energies of 22 transition metals missed by 0.4 eV per atom on average, and a compound carries its elements' errors in proportion.", "Our list of phases has no other structure of this formula, so none was compared.", "Actinium has no stable isotope, so this crystal is radioactive.", "r²SCAN puts Cu's and Ag's filled d levels too high, so such a compound's gap is typically 0.6 to 1.1 eV too narrow, and can close."], "structure": {"cell": {"a": 6.336, "b": 6.911, "c": 7.666}, "sites": [["Cu", "4i", 0, 0, 0.1756], ["Ga", "2b", 0.5, 0, 0], ["Ac", "2d", 0, 0.5, 0], ["S", "8k", 0.2144, 0.316, 0.6721]], "relaxed_in": "r²SCAN", "before_relaxation": {"source": "a calculated one from the Alexandria database", "space_group": "I222", "cell": {"a": 6.371, "b": 6.92, "c": 7.691}, "sites": [["Cu", "4i", 0, 0, 0.1765], ["Ga", "2b", 0.5, 0, 0], ["Ac", "2d", 0, 0.5, 0], ["S", "8k", 0.2146, 0.3147, 0.6737]]}}, "values": {"formation_energy_eV_per_atom": -1.157, "energy_above_hull_meV_per_atom": 53, "cohesive_energy_eV_per_atom": 4.4, "band_gap_eV": 0.87, "gap_is_direct": false, "least_direct_gap_eV": 0.89, "density_g_per_cm3": 5.46, "volume_Å3_per_atom": 20.98, "magnetic_order": "none", "formation_energy_with_spin_orbit_eV_per_atom": -1.154, "band_gap_with_spin_orbit_eV": 0.87, "least_direct_gap_with_spin_orbit_eV": 0.89, "dimensions_of_bonding": 3, "is_polar": false, "nearest_neighbours_Å": {"Cu–S": 2.21, "Ga–S": 2.28, "Ac–S": 3.13}, "neighbours": {"Cu": "4 S (2 at 2.21 and 2 at 2.82 Å, the nearest two 179° apart) and 1 Cu at 2.69 Å [CuS₄, with angles of 87, 93, 131 and 179°]", "Ga": "4 S at 2.28 Å [GaS₄ tetrahedron]", "Ac": "8 S at 3.13 Å", "S": "2 Cu at 2.21 and 2.82 Å, 1 Ga at 2.28 Å and 2 Ac at 3.13 Å"}, "shortest_distances_of_other_pairs_Å": {"Cu–Ga": 3.44, "Cu–Ac": 3.71, "Ga–Ac": 3.83}, "lowest_mixture_of_other_formulas": [{"formula": "AcCuS2", "space_group": "Pnma", "share_of_atoms": 0.5, "formation_energy_eV_per_atom": -1.707, "structure_is_from": "our own calculations"}, {"formula": "CuGaS2", "space_group": "I-42d", "share_of_atoms": 0.5, "formation_energy_eV_per_atom": -0.712, "structure_is_from": "the Materials Project"}], "energy_above_that_mixture_meV_per_atom": 53}, "notes_on_the_results": {"notes": ["Through its 4 S, Cu shares edges with 4 Ac, and corners with 4 Cu (Cu–S–Cu 146°) and 4 Ga. Through its 4 S, Ga shares edges with 2 Ac, and corners with 8 Cu and 4 Ac. Through its 8 S, Ac shares edges with 8 Cu and 2 Ga, and corners with 4 Ga and 8 Ac.", "The formation energy is relative to fcc Cu, α-Ga, fcc Ac and orthorhombic S₈.", "No moments survive from a start with parallel spins.", "The band gap is indirect, from the zone-boundary point k = (0, 0, 1) to Γ. The least direct gap lies at the zone-boundary point k = (0, 0, 1). Here k is in the reciprocal axes of the conventional cell."]}, "run_times": {"relaxation_and_ground_state": ["The learned potential PET-MAD, first guess at the structure, which DFT may not use (8 atoms): 10 s on 4 vCPUs (AMD EPYC).", "r²SCAN single point, 3 runs (8 atoms): from 15 s (4×4×4 k-mesh) to 53 s (6×6×6 k-mesh) on 4 vCPUs (Intel Xeon), summing to 2.0 min.", "r²SCAN relaxation (8 atoms, 108 k-points, 7 steps): 1.7 min on 4 vCPUs (Intel Xeon).", "r²SCAN single point with band energies, 3 runs (8 atoms, 5×5×5 k-mesh): from 23 s (bands at 15 k-points) to 73 s (bands at 153 k-points) on 4 vCPUs (Intel Xeon), summing to 2.1 min.", "r²SCAN+SOC single point with band energies (8 atoms, 4×4×4 k-mesh, bands at 10 k-points): 1.7 min on 4 vCPUs (Intel Xeon).", "Together these used 31 vCPU-minutes."]}}